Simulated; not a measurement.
{"formula": "Hf2PdSb3", "space_group": "P-4m2", "property": "dilute substitutional solute", "of": {"solute": "Cu"}, "method": {"name": "r²SCAN supercell, relaxed in a fixed cell and corrected for its strain", "program": "dft", "known_error": "In pure non-magnetic metals, plain r²SCAN missed 22 measured heats of solution by 0.13 eV on average and up to 0.5, 32 changes of volume by 0.6 Å³ and up to 3.8, with transition metals' the worst, and 18 bindings with a vacancy by 0.07 eV and up to 0.2, and all three heats at saturation were 0.3 to 0.7 eV too high; no compound was checked."}, "notes": ["One atom of Cu took the place of one of Pd or Sb or Hf in a supercell of 48 atoms that repeats every 11.1 Å, and the atoms were relaxed in the fixed cell. Each of four unlike sites was calculated.", "An element's sites are numbered in the order in which the structure lists them.", "The values leave out spin–orbit coupling."], "structure": {"cell": {"a": 3.934, "c": 8.568}, "sites": [["Hf", "2g", 0, 0.5, 0.2622], ["Pd", "1a", 0, 0, 0], ["Sb", "1b", 0.5, 0.5, 0], ["Sb", "2g", 0, 0.5, 0.6209]], "relaxed_in": "r²SCAN", "starting_structure": "a calculated one from the Materials Project"}, "values": {"replaces": "Pd", "heat_of_solution_from_its_element_eV": -0.3, "chemical_potential_of_the_replaced_atom_for_that_heat_from_its_element_eV": -1.09, "heat_of_solution_at_saturation_eV": -0.25, "change_of_volume_Å3_per_solute_atom": -2.6}, "ground_state": {"method": "r²SCAN", "program": "dft", "energy_above_hull_meV_per_atom": 91, "magnetic_order": "none"}, "notes_on_the_results": {"notes": ["Its heat of solution on Pd is −0.30 eV, counted from fcc Cu (space group Fm-3m), so dissolving it gives off heat. By these energies the host lies above a mixture of other phases, and so can't grow in equilibrium. The conditions that those would set stand in for its growth, with a chemical potential, counted from the element at 0 K, of −1.09 eV for Pd. The heat would be 1.33 eV on Sb1, 1.46 eV on Hf and 2.02 eV on Sb2. At saturation the heat on Pd is −0.25 eV, with chemical potentials, counted from the elements at 0 K, of −0.05 eV for Cu and −1.09 eV for Pd, in equilibrium with solid HfSb from the Materials Project, solid Hf₅Sb₉ from the Materials Project, solid Hf₃Pd₄Sb₄ from OQMD and solid Hf₄CuSb₇ (structure by analogy). That heat depends on how stable solid Hf₃Pd₄Sb₄ and solid Hf₄CuSb₇ really are, for which only a predicted structure was used. With little or no cost even then, it may dissolve far beyond the dilute limit, or form a compound that isn't listed. The host lies 91 meV per atom above its competing phases of other formulas, and is taken as level with them for the chemical potentials, which is a convention: setting them by the host and some of those phases could move a heat by many times that much.", "With the Cu on Pd, relaxing moves the nearest atoms: 4 Sb by 0.04 Å inwards; 4 Hf by 0.01 Å outwards. The Cu stays on the site, and as nearest neighbours has 4 Sb at 2.74 Å and 4 Hf at 3.00 Å. By the cell's stress and the host's bulk modulus, each atom of Cu would shrink the crystal by 2.6 Å³, or 12% of a mean atom's volume. The Cu has next to no moment.", "On Sb1 the Cu would change the volume by −8.9 Å³, and has 4 Pd at 2.59 Å and 4 Hf at 3.02 Å. On Hf it would change the volume by −5.6 Å³, and has 7 Sb at 2.82 to 3.23 Å and 2 Pd at 2.97 Å. On Sb2 it would change the volume by −5.4 Å³, and has 5 Hf at 2.92 to 3.01 Å and 4 Sb at 3.28 Å.", "No site between the atoms was calculated. Each cell was relaxed again after the Cu had been pushed 0.3 Å off its place, so that no symmetry could hold it. That gained no more than 0.02 eV. A lower form may still have been missed. Zero-point motion and the entropy of vibrations are left out."]}, "run_times": {"this_property": ["Choice of a supercell: 2 s on 16 vCPUs (AMD EPYC).", "r²SCAN single point, 3 runs (6 atoms, 1,024 k-points): 17 to 20 s each on 4 vCPUs (AMD EPYC), summing to 55 s.", "r²SCAN single point, 8 runs (48 atoms): from 46 s (16 k-points, spin-polarised) to 4.5 min (128 k-points) on 16 vCPUs, summing to 15 min.", "r²SCAN relaxation in a fixed cell, 12 runs (48 atoms, 16 k-points): from 20 s (4 steps) to 3.5 min (6 steps) on 16 vCPUs, summing to 16 min.", "Together these used 8.2 vCPU-hours.", "Its runs, timed or not, include those on the perfect crystal, but not any shared ones behind its elements' energies and its competing phases."]}}